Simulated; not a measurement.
{"formula": "YNiCu2Ga4", "space_group": "R-3m", "property": "electric field gradients and quadrupole couplings", "method": {"name": "r²SCAN", "program": "our DFT code", "known_error": "In our tests on 74 crystals, 83 quadrupole couplings of various elements lay typically 10% from the measured ones, and within 25% four times in five, though small ones can be far off."}, "notes": ["The gradients are for atoms at rest. Vzz is the tensor's principal value of largest size. A coupling is the size of eQVzz/h, for the isotope's tabulated quadrupole moment Q (Stone, IAEA, INDC(NDS)-0833, 2021). A site's number counts its element's sites in the structure's order.", "The gradient at Ni is less sure than the known error says. In our repeats of gradients over 0.3 × 10²¹ V/m² that passed our other checks, our DFT code's and VASP's sizes differed by over a quarter at 17 of 48 sites of Ni and 12 of 44 of Ir, against 4% of all others."], "caution": "Some of these results are doubtful; see the notes after them.", "structure": {"cell": {"a": 4.087, "c": 25.863}, "sites": [["Y", "3a", 0, 0, 0], ["Ni", "3b", 0, 0, 0.5], ["Cu", "6c", 0, 0, 0.2353], ["Ga", "6c", 0, 0, 0.1316], ["Ga", "6c", 0, 0, 0.4034]], "relaxed_in": "r²SCAN", "starting_structure": "a calculated one from the Alexandria database"}, "values": {"sites": {"Y": {"Vzz_1e21_V_per_m2": 0.45, "asymmetry": 0.0}, "Ni": {"Vzz_1e21_V_per_m2": -2.22, "asymmetry": 0.0, "isotope": "61Ni", "quadrupole_coupling_size_MHz": 8.68, "highest_NQR_line_MHz": 4.34}, "Cu": {"Vzz_1e21_V_per_m2": -0.07, "asymmetry": 0.0, "Vzz_axis": "along c (towards a neighbouring Ga)", "isotope": "63Cu", "quadrupole_coupling_size_MHz": 0.388, "highest_NQR_line_MHz": 0.194}, "Ga1": {"Vzz_1e21_V_per_m2": 3.87, "asymmetry": 0.0, "isotope": "69Ga", "quadrupole_coupling_size_MHz": 16.0, "highest_NQR_line_MHz": 8.0}, "Ga2": {"Vzz_1e21_V_per_m2": -3.25, "asymmetry": 0.0, "isotope": "69Ga", "quadrupole_coupling_size_MHz": 13.4, "highest_NQR_line_MHz": 6.72}}}, "ground_state": {"method": "r²SCAN", "program": "our DFT code", "energy_above_hull_meV_per_atom": 105, "magnetic_order": "none"}, "notes_on_the_results": {"notes": ["At Cu, a coarser mesh of k-points changes the gradient by 14%.", "By Löwdin's projections, Cu's d orbitals hold 9.70 electrons, and dxy + dx²−y² − (dxz + dyz)/2 − dz² is −0.04, with z along the axis of Vzz. These counts move charge from anions to cations, so they compare only between sites with like neighbours, and to about 0.03 electron. A positive imbalance makes Vzz more positive, but uneven p orbitals, which aren't counted, often outweigh it.", "At Y, Ni, Ga1 and Ga2, a coarser mesh of k-points may change the gradient by up to a quarter, or by 0.04 × 10²¹ V/m² where it is small."]}, "run_times": {"this_property": ["Our DFT code, r²SCAN single point with electric field gradients, 2 runs (8 atoms): 17 s (1,728 k-points) and 29 s (3,200 k-points) on 16 vCPUs (Intel Xeon).", "Our DFT code, r²SCAN single point (8 atoms, 722 k-points): 15 s on 4 vCPUs (AMD EPYC).", "Together these used 13 vCPU-minutes."]}}